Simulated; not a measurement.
{"formula": "Sr2Ag3Zn4Ga", "space_group": "P-4m2", "property": "Bader charges", "method": {"name": "r²SCAN, with Bader's analysis of the density", "program": "our DFT code", "known_error": "In our tests on over 100 crystals, our DFT code's and VASP's mean charges of an element differed by 0.01 e in the median, and by about 0.3 e at most, in perchlorates, where our DFT code's match a calculation with all the electrons."}, "notes": ["Sites are numbered by element in the order of the structure's list, and are given only where an element's atoms differ by 0.05 e or more.", "A Bader charge is not an oxidation state: in a salt it's usually smaller, and in an alloy it also counts how the atoms share the space.", "Our own script averages the atoms' charges, and gives any maximum of the density on a bond between two like atoms of a non-metal or metalloid to those atoms.", "Electrons between the atoms, as in an electride, count as an atom's unless the density has a maximum there."], "structure": {"cell": {"a": 4.455, "c": 10.782}, "sites": [["Sr", "2g", 0, 0.5, 0.2462], ["Ag", "1a", 0, 0, 0], ["Ag", "2g", 0, 0.5, 0.6311], ["Zn", "1c", 0.5, 0.5, 0.5], ["Zn", "1d", 0, 0, 0.5], ["Zn", "2g", 0, 0.5, 0.8738], ["Ga", "1b", 0.5, 0.5, 0]], "relaxed_in": "r²SCAN", "starting_structure": "a calculated one from the Alexandria database"}, "values": {"mean_charges_e": {"Sr": 1.41, "Ag": -0.68, "Zn": -0.11, "Ga": -0.35}, "charges_of_unlike_sites_e": {"Ag1": -0.52, "Ag2": -0.77, "Zn1": 0.0, "Zn2": -0.01, "Zn3": -0.21}, "mean_basin_volumes_Å3": {"Sr": 19.8, "Ag": 25.2, "Zn": 19.2, "Ga": 22.1}}, "ground_state": {"method": "r²SCAN", "program": "our DFT code", "energy_above_hull_meV_per_atom": 53, "magnetic_order": "none"}, "run_times": {"this_property": ["Our DFT code, r²SCAN single point with Bader charges (10 atoms, 384 k-points): 41 s on 4 vCPUs (AMD EPYC)."]}}